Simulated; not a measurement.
{"formula": "C11H16O2", "space_group": "P2_1", "property": "electric field gradients and quadrupole couplings", "method": {"name": "r²SCAN+rVV10", "program": "dft", "known_error": "In our tests on 74 crystals, 83 quadrupole couplings of various elements lay typically 10% from the measured ones, and within 25% four times in five, though small ones can be far off."}, "notes": ["The gradients are for atoms at rest. Vzz is the tensor's principal value of largest size. A coupling is the size of eQVzz/h, for the isotope's tabulated quadrupole moment Q (Stone, IAEA, INDC(NDS)-0833, 2021). A site's number counts its element's sites in the structure's order.", "Our tests had no ²H. Where water or a CH₃, NH₃ or NH₄ group turns, a measured coupling is an average, and can be far smaller.", "The remaining notes are on the crystal's structure and ground state.", "In a crystal of molecules, the gap in r²SCAN+rVV10 was typically 35 to 45% narrower than by G₀W₀ in our tests."], "caution": "Some of these results are doubtful; see the notes after them.", "values": {"sites": {"C1": {"Vzz_1e21_V_per_m2": -0.47, "asymmetry": 0.84}, "C2": {"Vzz_1e21_V_per_m2": 3.7, "asymmetry": 0.19}, "C3": {"Vzz_1e21_V_per_m2": 0.67, "asymmetry": 0.89}, "C4": {"Vzz_1e21_V_per_m2": 2.74, "asymmetry": 0.2}, "C5": {"Vzz_1e21_V_per_m2": 2.78, "asymmetry": 0.28}, "C6": {"Vzz_1e21_V_per_m2": 3.78, "asymmetry": 0.18}, "C7": {"Vzz_1e21_V_per_m2": 2.91, "asymmetry": 0.19}, "C8": {"Vzz_1e21_V_per_m2": 2.91, "asymmetry": 0.1}, "C9": {"Vzz_1e21_V_per_m2": 0.46, "asymmetry": 0.33}, "C10": {"Vzz_1e21_V_per_m2": 3.04, "asymmetry": 0.07}, "C11": {"Vzz_1e21_V_per_m2": 3.05, "asymmetry": 0.15}, "H1": {"Vzz_1e21_V_per_m2": 2.84, "asymmetry": 0.07, "isotope": "2H", "quadrupole_coupling_size_MHz": 0.196, "highest_NQR_line_MHz": 0.151}, "H2": {"Vzz_1e21_V_per_m2": 2.84, "asymmetry": 0.03, "isotope": "2H", "quadrupole_coupling_size_MHz": 0.196, "highest_NQR_line_MHz": 0.148}, "H3": {"Vzz_1e21_V_per_m2": 3.38, "asymmetry": 0.18, "isotope": "2H", "quadrupole_coupling_size_MHz": 0.234, "highest_NQR_line_MHz": 0.185}, "H4": {"Vzz_1e21_V_per_m2": 2.62, "asymmetry": 0.01, "isotope": "2H", "quadrupole_coupling_size_MHz": 0.181, "highest_NQR_line_MHz": 0.136}, "H5": {"Vzz_1e21_V_per_m2": 3.47, "asymmetry": 0.14, "isotope": "2H", "quadrupole_coupling_size_MHz": 0.239, "highest_NQR_line_MHz": 0.188}, "H6": {"Vzz_1e21_V_per_m2": 2.81, "asymmetry": 0.02, "isotope": "2H", "quadrupole_coupling_size_MHz": 0.194, "highest_NQR_line_MHz": 0.146}, "H7": {"Vzz_1e21_V_per_m2": 2.84, "asymmetry": 0.03, "isotope": "2H", "quadrupole_coupling_size_MHz": 0.196, "highest_NQR_line_MHz": 0.148}, "H8": {"Vzz_1e21_V_per_m2": 2.57, "asymmetry": 0.04, "isotope": "2H", "quadrupole_coupling_size_MHz": 0.178, "highest_NQR_line_MHz": 0.135}, "H9": {"Vzz_1e21_V_per_m2": 2.61, "asymmetry": 0.04, "isotope": "2H", "quadrupole_coupling_size_MHz": 0.18, "highest_NQR_line_MHz": 0.137}, "H10": {"Vzz_1e21_V_per_m2": 2.89, "asymmetry": 0.06, "isotope": "2H", "quadrupole_coupling_size_MHz": 0.2, "highest_NQR_line_MHz": 0.153}, "H11": {"Vzz_1e21_V_per_m2": 2.82, "asymmetry": 0.05, "isotope": "2H", "quadrupole_coupling_size_MHz": 0.195, "highest_NQR_line_MHz": 0.149}, "H12": {"Vzz_1e21_V_per_m2": 2.84, "asymmetry": 0.02, "isotope": "2H", "quadrupole_coupling_size_MHz": 0.196, "highest_NQR_line_MHz": 0.148}, "H13": {"Vzz_1e21_V_per_m2": 2.9, "asymmetry": 0.05, "isotope": "2H", "quadrupole_coupling_size_MHz": 0.2, "highest_NQR_line_MHz": 0.153}, "H14": {"Vzz_1e21_V_per_m2": 2.87, "asymmetry": 0.06, "isotope": "2H", "quadrupole_coupling_size_MHz": 0.198, "highest_NQR_line_MHz": 0.152}, "H15": {"Vzz_1e21_V_per_m2": 2.84, "asymmetry": 0.03, "isotope": "2H", "quadrupole_coupling_size_MHz": 0.196, "highest_NQR_line_MHz": 0.148}, "H16": {"Vzz_1e21_V_per_m2": 2.78, "asymmetry": 0.02, "isotope": "2H", "quadrupole_coupling_size_MHz": 0.192, "highest_NQR_line_MHz": 0.145}, "O1": {"Vzz_1e21_V_per_m2": -15.8, "asymmetry": 0.99, "isotope": "17O", "quadrupole_coupling_size_MHz": 9.77, "highest_NQR_line_MHz": 2.59}, "O2": {"Vzz_1e21_V_per_m2": -16.7, "asymmetry": 0.81, "Vzz_axis": "at 90° to the line to its nearest atom, an H", "isotope": "17O", "quadrupole_coupling_size_MHz": 10.3, "highest_NQR_line_MHz": 2.81}}}, "structure": {"cell": {"a": 6.082, "b": 6.874, "c": 11.424, "beta": 101.07}, "sites": [["C", "2a", 0.0001, 0, 0.3219], ["C", "2a", 0.0627, 0.7921, 0.293], ["C", "2a", 0.0909, 0.6154, 0.7907], ["C", "2a", 0.1144, 0.122, 0.8976], ["C", "2a", 0.1284, 0.1835, 0.7829], ["C", "2a", 0.1983, 0.1033, 0.4022], ["C", "2a", 0.2918, 0.0227, 0.9677], ["C", "2a", 0.3227, 0.1432, 0.7391], ["C", "2a", 0.404, 0.1257, 0.3473], ["C", "2a", 0.4849, 0.9842, 0.9238], ["C", "2a", 0.4993, 0.0445, 0.8092], ["H", "2a", 0.0365, 0.6523, 0.0678], ["H", "2a", 0.0227, 0.1118, 0.1459], ["H", "2a", 0.0191, 0.2709, 0.4846], ["H", "2a", 0.1331, 0.4894, 0.6259], ["H", "2a", 0.1405, 0.5533, 0.3945], ["H", "2a", 0.1152, 0.7669, 0.7683], ["H", "2a", 0.2522, 0.5582, 0.8359], ["H", "2a", 0.2004, 0.7999, 0.2435], ["H", "2a", 0.2447, 0.0184, 0.4846], ["H", "2a", 0.28, -0.0252, 0.0568], ["H", "2a", 0.335, 0.1893, 0.6497], ["H", "2a", 0.365, 0.1939, 0.2595], ["H", "2a", 0.3517, 0.5122, 0.2261], ["H", "2a", 0.3777, 0.4055, 0.0223], ["H", "2a", 0.4788, -0.0162, 0.3377], ["H", "2a", 0.5288, 0.2143, 0.4051], ["O", "2a", 0.1405, 0.6948, 0.4047], ["O", "2a", 0.1292, 0.293, 0.4336]], "relaxed_in": "r²SCAN+rVV10", "starting_structure": "a measured one from the Crystallography Open Database"}, "ground_state": {"method": "r²SCAN+rVV10", "program": "dft", "energy_above_hull_meV_per_atom": 122, "magnetic_order": "none"}, "notes_on_the_results": {"notes": ["By Löwdin's projections, O1's p orbital along the axis of Vzz holds 1.91 electrons, and the two across it 1.50 each on average; O2's p orbital along the axis of Vzz holds 1.93 electrons, and the two across it 1.49 each on average. These counts move charge from anions to cations, so they compare only between sites with like neighbours, and to about 0.03 electron. In our tests such counts followed large changes of a gradient, but not always those of about 10%.", "Where the asymmetry is near 1, Vzz's sign and axis say little.", "The remaining notes are on the crystal's structure and ground state.", "Its volume ends 10% smaller than in the measured structure from which it began. The calculation leaves out thermal and zero-point expansion."]}, "run_times": {"this_property": ["r²SCAN+rVV10 single point with electric field gradients (58 atoms, 90 k-points): 23 s on 16 vCPUs (AMD EPYC).", "r²SCAN+rVV10 single point (58 atoms, 90 k-points): 32 s on 16 vCPUs (AMD EPYC).", "Together these used 15 vCPU-minutes."]}}